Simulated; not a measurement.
{"series": "A metal's adatom takes a ligand from the terrace and desorbs (the metal and its face: Ru on Ru(10-10); the element that it takes: F; its other ligands, which are O atoms: 0; the atoms of that element on the cell's terrace: 9)", "what_changes": "the atoms of that element that it already has", "about": "These values are gathered from the members' own records, and the series may have further members that aren't given here. A pair of members is compared in the methods that have both. The methods disagree on it if two put it in opposite orders, each by more than any stated margin, and it's otherwise too close to tell if one is within that margin. Signs are counted likewise. A percentage is null where the mean size is within the margin. Agreement between methods doesn't show that they're right.", "quantities": [{"quantity": "the barrier to the ligand's uptake, from the lowest earlier minimum, in eV", "methods_and_checks": ["Plane-wave PAW DFT on slabs in the DFT code, with no zero-point terms. A learned potential proposed the structures, r²SCAN+rVV10 converged them, and any other method is a single point on those. This sort of step hasn't been checked against measurements. In a related check of 14 measured bonds of H, O, Cl and I atoms to metals, r²SCAN+rVV10 overbound by a mean 12% (28% in the four with a halogen), where RPBE erred by 5%. RPBE has no dispersion term, so can put a state that dispersion binds, as it does a large adsorbed molecule, far too high. The methods' agreement is therefore also counted without it. Each member's path starts from just one arrangement. So a difference of several tenths of an eV, or as much as a barrier itself, may only reflect the side from which the ligand comes, or a missed path."], "members": [{"member": "3", "note": "Its own record lists a doubt. Its path ends 0.25 eV above the lowest adsorbed product found.", "r²SCAN+rVV10": 0.22, "rev-vdW-DF2": 0.33, "RPBE": 0.34}, {"member": "4", "note": "Its own record lists a doubt.", "r²SCAN+rVV10": 0.84, "rev-vdW-DF2": 0.7, "RPBE": 0.48}], "agreement": {"margin": 0.03, "all methods but RPBE": {"on_each_member's_sign": {"agree": 2, "disagree": 0}, "on_each_pair's_order": {"agree": 1, "disagree": 0}}, "all methods": {"on_each_member's_sign": {"agree": 2, "disagree": 0}, "on_each_pair's_order": {"agree": 1, "disagree": 0}}, "rev-vdW-DF2 against r²SCAN+rVV10": {"on_each_member's_sign": {"agree": 2, "disagree": 0}, "on_each_pair's_order": {"agree": 1, "disagree": 0}, "mean_difference": -0.015, "mean_absolute_difference_as_percent_of_the_mean_size": 23.6, "mean_absolute_difference_in_changes_between_members_as_percent_of_their_mean_size": 40.3}, "RPBE against r²SCAN+rVV10": {"on_each_member's_sign": {"agree": 2, "disagree": 0}, "on_each_pair's_order": {"agree": 1, "disagree": 0}, "mean_difference": -0.12, "mean_absolute_difference_as_percent_of_the_mean_size": 45.3, "mean_absolute_difference_in_changes_between_members_as_percent_of_their_mean_size": 77.4}}}, {"quantity": "the reaction energy of the ligand's uptake, to the lowest adsorbed product found, in eV", "methods_and_checks": ["Plane-wave PAW DFT on slabs in the DFT code, with no zero-point terms. A learned potential proposed the structures, r²SCAN+rVV10 converged them, and any other method is a single point on those. This sort of step hasn't been checked against measurements. In a related check of 14 measured bonds of H, O, Cl and I atoms to metals, r²SCAN+rVV10 overbound by a mean 12% (28% in the four with a halogen), where RPBE erred by 5%. RPBE has no dispersion term, so can put a state that dispersion binds, as it does a large adsorbed molecule, far too high. The methods' agreement is therefore also counted without it."], "members": [{"member": "3", "note": "Its own record lists a doubt.", "r²SCAN+rVV10": -0.28, "rev-vdW-DF2": -0.14, "RPBE": 0.08}, {"member": "4", "note": "Its own record lists a doubt.", "r²SCAN+rVV10": -0.02, "rev-vdW-DF2": -0.09, "RPBE": -0.3}], "agreement": {"margin": 0.03, "all methods but RPBE": {"on_each_member's_sign": {"agree": 1, "disagree": 0, "too_close_to_tell": 1}, "on_each_pair's_order": {"agree": 1, "disagree": 0}}, "all methods": {"on_each_member's_sign": {"agree": 0, "disagree": 1, "too_close_to_tell": 1}, "on_each_pair's_order": {"agree": 0, "disagree": 1}}, "rev-vdW-DF2 against r²SCAN+rVV10": {"on_each_member's_sign": {"agree": 1, "disagree": 0, "too_close_to_tell": 1}, "on_each_pair's_order": {"agree": 1, "disagree": 0}, "mean_difference": 0.035, "mean_absolute_difference_as_percent_of_the_mean_size": 70.0, "mean_absolute_difference_in_changes_between_members_as_percent_of_their_mean_size": 80.8}, "RPBE against r²SCAN+rVV10": {"on_each_member's_sign": {"agree": 0, "disagree": 1, "too_close_to_tell": 1}, "on_each_pair's_order": {"agree": 0, "disagree": 1}, "mean_difference": 0.04, "mean_absolute_difference_as_percent_of_the_mean_size": 213.3, "mean_absolute_difference_in_changes_between_members_as_percent_of_their_mean_size": 246.2}}}, {"quantity": "the desorption energy of the lowest adsorbed product found, in eV", "methods_and_checks": ["Plane-wave PAW DFT on slabs in the DFT code, with no zero-point terms. A learned potential proposed the structures, r²SCAN+rVV10 converged them, and any other method is a single point on those. This sort of step hasn't been checked against measurements. In a related check of 14 measured bonds of H, O, Cl and I atoms to metals, r²SCAN+rVV10 overbound by a mean 12% (28% in the four with a halogen), where RPBE erred by 5%. RPBE has no dispersion term, so can put a state that dispersion binds, as it does a large adsorbed molecule, far too high. The methods' agreement is therefore also counted without it."], "members": [{"member": "3", "note": "Its own record lists a doubt.", "r²SCAN+rVV10": 4.02, "rev-vdW-DF2": 3.71, "RPBE": 1.36}, {"member": "4", "note": "Its own record lists a doubt.", "r²SCAN+rVV10": 4.28, "rev-vdW-DF2": 3.73, "RPBE": 1.38}], "agreement": {"margin": 0.03, "all methods but RPBE": {"on_each_member's_sign": {"agree": 2, "disagree": 0}, "on_each_pair's_order": {"agree": 0, "disagree": 0, "too_close_to_tell": 1}}, "all methods": {"on_each_member's_sign": {"agree": 2, "disagree": 0}, "on_each_pair's_order": {"agree": 0, "disagree": 0, "too_close_to_tell": 1}}, "rev-vdW-DF2 against r²SCAN+rVV10": {"on_each_member's_sign": {"agree": 2, "disagree": 0}, "on_each_pair's_order": {"agree": 0, "disagree": 0, "too_close_to_tell": 1}, "mean_difference": -0.43, "mean_absolute_difference_as_percent_of_the_mean_size": 10.4, "mean_absolute_difference_in_changes_between_members_as_percent_of_their_mean_size": 92.3}, "RPBE against r²SCAN+rVV10": {"on_each_member's_sign": {"agree": 2, "disagree": 0}, "on_each_pair's_order": {"agree": 0, "disagree": 0, "too_close_to_tell": 1}, "mean_difference": -2.78, "mean_absolute_difference_as_percent_of_the_mean_size": 67.0, "mean_absolute_difference_in_changes_between_members_as_percent_of_their_mean_size": 92.3}}}, {"quantity": "the reaction energy, to the product in the gas, in eV", "methods_and_checks": ["Plane-wave PAW DFT on slabs in the DFT code, with no zero-point terms. A learned potential proposed the structures, r²SCAN+rVV10 converged them, and any other method is a single point on those. This sort of step hasn't been checked against measurements. In a related check of 14 measured bonds of H, O, Cl and I atoms to metals, r²SCAN+rVV10 overbound by a mean 12% (28% in the four with a halogen), where RPBE erred by 5%. RPBE has no dispersion term, so can put a state that dispersion binds, as it does a large adsorbed molecule, far too high. The methods' agreement is therefore also counted without it."], "members": [{"member": "3", "note": "Its own record lists a doubt.", "r²SCAN+rVV10": 3.73, "rev-vdW-DF2": 3.57, "RPBE": 1.44}, {"member": "4", "note": "Its own record lists a doubt.", "r²SCAN+rVV10": 4.26, "rev-vdW-DF2": 3.65, "RPBE": 1.08}], "agreement": {"margin": 0.03, "all methods but RPBE": {"on_each_member's_sign": {"agree": 2, "disagree": 0}, "on_each_pair's_order": {"agree": 1, "disagree": 0}}, "all methods": {"on_each_member's_sign": {"agree": 2, "disagree": 0}, "on_each_pair's_order": {"agree": 0, "disagree": 1}}, "rev-vdW-DF2 against r²SCAN+rVV10": {"on_each_member's_sign": {"agree": 2, "disagree": 0}, "on_each_pair's_order": {"agree": 1, "disagree": 0}, "mean_difference": -0.385, "mean_absolute_difference_as_percent_of_the_mean_size": 9.6, "mean_absolute_difference_in_changes_between_members_as_percent_of_their_mean_size": 84.9}, "RPBE against r²SCAN+rVV10": {"on_each_member's_sign": {"agree": 2, "disagree": 0}, "on_each_pair's_order": {"agree": 0, "disagree": 1}, "mean_difference": -2.73, "mean_absolute_difference_as_percent_of_the_mean_size": 68.5, "mean_absolute_difference_in_changes_between_members_as_percent_of_their_mean_size": 167.9}}}]}